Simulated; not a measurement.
{"formula": "Tl6SeI4", "space_group": "P4/mnc", "property": "effective masses", "method": {"name": "r²SCAN+rVV10 without spin–orbit coupling or phonons, as the bare bands' conductivity masses, averaged over each edge's carriers at 300 K", "program": "The DFT code and BoltzTraP2 26.3.1", "known_error": "Without spin–orbit coupling, masses in compounds of Tl, Pb, Bi, Po or At can be far off, and in our tests on two lead chalcogenides were about four times the measured ones or more."}, "notes": ["A carrier's mass is the harmonic mean over directions.", "The distance to the next band is the least at one k-point, among the states within 0.1 eV of the edge.", "Spin–orbit coupling on its heavy atoms can change the masses markedly.", "The remaining notes are on the crystal's structure and ground state.", "Without spin–orbit coupling, the gap in r²SCAN+rVV10 of a halide of Tl or Pb is typically about 10% too narrow.", "With spin–orbit coupling a gap in r²SCAN+rVV10 is usually too narrow, so it needn't be nearer the real one than the gap without."], "caution": "The crystal's structure or ground state is in some doubt; see the notes after the results.", "values": {"electron_mass_mₑ": 0.24, "electron_masses_by_direction_mₑ": {"in the ab plane": 0.53, "along c": 0.11}, "electron_density_of_states_mass_mₑ": 0.3, "effective_density_of_conduction_states_at_300_K_per_cm3": 4.2e+18, "conduction_bottom_at": "Γ", "distance_to_the_next_conduction_band_eV": 0.16, "hole_mass_mₑ": 0.35, "hole_masses_by_direction_mₑ": {"in the ab plane": 0.85, "along c": 0.16}, "hole_density_of_states_mass_mₑ": 0.45, "effective_density_of_valence_states_at_300_K_per_cm3": 7.6e+18, "valence_top_at": "Γ", "distance_to_the_next_valence_band_eV": 0.33}, "structure": {"cell": {"a": 9.126, "c": 9.696}, "sites": [["Tl", "4e", 0, 0, 0.3064], ["Tl", "8h", 0.1106, 0.3181, 0], ["Se", "2a", 0, 0, 0], ["I", "8g", 0.1632, 0.6632, 0.25]], "relaxed_in": "r²SCAN+rVV10", "starting_structure": "a measured one from the Crystallography Open Database"}, "ground_state": {"method": "r²SCAN+rVV10", "program": "dft", "energy_above_hull_meV_per_atom": 0, "magnetic_order": "none"}, "notes_on_the_results": {"notes": ["The remaining notes are on the crystal's structure and ground state.", "The ground state's band edges weren't searched for again with spin–orbit coupling, so its gap with that may be too wide."]}, "run_times": {"this_property": ["r²SCAN+rVV10 single point with band energies, 6 runs (22 atoms, 3×3×3 k-mesh): from 14 s (bands at 18 k-points) to 98 s (bands at 320 k-points) on 16 vCPUs, summing to 5.9 min.", "BoltzTraP2, band interpolation and Boltzmann transport (22 atoms, 5 bands, 318 irreducible k-points): 7 s on 4 vCPUs (AMD EPYC).", "Together these used 95 vCPU-minutes."]}}